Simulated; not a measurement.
{"formula": "Sc2Rh5GaB2", "space_group": "P4/mbm", "property": "surface energy and work function", "of": {"face": "(1 1 0)", "termination": "half a plane of Ga, with ScRh2 at 0.96 Å beneath it as cut"}, "method": {"name": "r²SCAN on a slab", "program": "dft", "known_error": "In our r²SCAN tests, work functions were 0.2 eV too low on average and up to 0.7 (37 faces of 16 crystals), and five elements' mean surface energies within 21% of measurement; compounds' are untested."}, "notes": ["The surface stress is rough: in our test on one face of a metal, it went from 0.8 to 1.9 N/m with the mesh and the thickness.", "The cut leaves half of one plane on each side, and a face that ends in a whole plane can have very different values.", "The cut breaks 20.0 Rh–Ga (2.60 Å), 20.0 Sc–Rh (2.83 Å), 10.0 Rh–Rh (2.98 Å) and 5.0 Sc–B (2.63 Å) bonds per nm², for the two new faces together.", "The slab is bare and stoichiometric. A learned potential (PET-OMat) chose its cut and starting positions, from which r²SCAN relaxed it. A reconstruction may have been missed, and no other thickness was tried."], "values": {"surface_energy_J_per_m2": 2.14, "work_function_eV": 4.19, "tensile_surface_stress_averaged_over_directions_N_per_m": 1.9, "outer_atoms_move_out_from_slab_middle_A": {"Ga": -0.19}}, "structure": {"cell": {"a": 9.256, "c": 3.06}, "sites": [["Sc", "4g", 0.1746, 0.6746, 0], ["Rh", "2c", 0, 0.5, 0.5], ["Rh", "8j", 0.0711, 0.2164, 0.5], ["Ga", "2a", 0, 0, 0], ["B", "4g", 0.3753, 0.8753, 0]], "relaxed_in": "r²SCAN", "starting_structure": "a measured one from the Crystallography Open Database", "slab": {"atoms": 80, "thickness_A": 13.1, "surface_cell": {"a": 6.12, "b": 13.09, "gamma": 90.0}}}, "ground_state": {"method": "r²SCAN", "program": "dft", "energy_above_hull_meV_per_atom": 0, "magnetic_order": "none"}, "notes_on_the_results": {"notes": ["Another cut of this face gives 2.29 J/m², as the mean of its two sides."]}, "run_times": {"this_property": ["The learned potential PET-OMat, first guess at the structure, which DFT may not use (20 atoms): 9 s on 4 vCPUs (AMD EPYC).", "The learned potential PET-OMat, screening and relaxations of candidate slabs, 3 runs (at most 112 atoms): from 47 s (1 face) to 2.6 min (9 faces) on 16 vCPUs (AMD EPYC), summing to 4.8 min.", "r²SCAN relaxation in a fixed cell, 5 runs (cell with vacuum): from 42 s (40 atoms, 36 k-points, 5 steps) to 2.6 min (60 atoms, 24 k-points, 6 steps) on 16 vCPUs (AMD EPYC), summing to 8.5 min.", "r²SCAN single point, 9 runs: from 23 s (20 atoms, 900 k-points) to 1.9 min (60 atoms, 54 k-points, cell with vacuum) on 16 vCPUs (AMD EPYC), summing to 9.8 min.", "Together these used 6.2 vCPU-hours.", "These runs were for 5 cuts of its faces together."]}}